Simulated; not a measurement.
{"formula": "Ti5Ni2Zn4", "space_group": "Pbam", "property": "electric field gradients and quadrupole couplings", "method": {"name": "r²SCAN", "program": "our DFT code", "known_error": "In our tests on 74 crystals, none a known magnet or with a U, 83 quadrupole couplings lay typically 10% from the measured ones, but small ones can be far off, and in four salts with nearly degenerate d orbitals Fe's Mössbauer splittings were mostly 1.6 to 3 times too large."}, "notes": ["The gradients are for atoms at rest. Vzz is the tensor's principal value of largest size. A coupling is the size of eQVzz/h, for the isotope's tabulated quadrupole moment Q (Stone, IAEA, INDC(NDS)-0833, 2021). A site's number counts its element's sites in the structure's order.", "The gradient at Ni is less sure than the known error says. In our repeats of gradients over 0.3 × 10²¹ V/m² that passed our other checks, our DFT code's and VASP's sizes differed by over a quarter at 17 of 48 sites of Ni and 12 of 44 of Ir, against 4% of all others.", "The gradients are those of the magnetic state, whose order, uneven filling of the orbitals or slight distortion can give a site a gradient or an asymmetry that the structure's symmetry forbids. Where it makes a site's atoms differ, the largest is given. An NQR line leaves out the hyperfine field of that order, which would split it.", "The remaining notes are on the crystal's structure and ground state.", "r²SCAN can give a metal moments that are too large, or that the real one lacks, and can choose the wrong order."], "caution": "Some of these results are doubtful; see the notes after them.", "values": {"sites": {"Ti1": {"Vzz_1e21_V_per_m2": 1.52, "asymmetry": 0.16, "isotope": "49Ti", "quadrupole_coupling_size_MHz": 9.07, "highest_NQR_line_MHz": 1.94}, "Ti2": {"Vzz_1e21_V_per_m2": -1.02, "asymmetry": 0.44, "isotope": "49Ti", "quadrupole_coupling_size_MHz": 6.11, "highest_NQR_line_MHz": 1.28}, "Ti3": {"Vzz_1e21_V_per_m2": 3.38, "asymmetry": 0.14, "isotope": "49Ti", "quadrupole_coupling_size_MHz": 20.2, "highest_NQR_line_MHz": 4.32}, "Ni": {"Vzz_1e21_V_per_m2": 4.47, "asymmetry": 0.24, "isotope": "61Ni", "quadrupole_coupling_size_MHz": 17.5, "highest_NQR_line_MHz": 8.83}, "Zn1": {"Vzz_1e21_V_per_m2": 3.65, "asymmetry": 0.76, "Vzz_axis": "along c", "isotope": "67Zn", "quadrupole_coupling_size_MHz": 10.8, "highest_NQR_line_MHz": 2.97}, "Zn2": {"Vzz_1e21_V_per_m2": -4.01, "asymmetry": 0.23, "Vzz_axis": "towards a neighbouring Ni", "isotope": "67Zn", "quadrupole_coupling_size_MHz": 11.8, "highest_NQR_line_MHz": 3.51}}}, "structure": {"cell": {"a": 6.802, "b": 15.744, "c": 2.984}, "sites": [["Ti", "2a", 0, 0, 0], ["Ti", "4g", 0.1337, 0.4234, 0], ["Ti", "4g", 0.2441, 0.7187, 0], ["Ni", "4h", 0.0472, 0.3063, 0.5], ["Zn", "4h", 0.0652, 0.8496, 0.5], ["Zn", "4h", 0.2048, 0.5708, 0.5]], "relaxed_in": "r²SCAN", "starting_structure": "a calculated one from the Alexandria database"}, "ground_state": {"method": "r²SCAN", "program": "our DFT code", "energy_above_hull_meV_per_atom": 0, "magnetic_order": "ferromagnetic", "kind_of_order_is_decided_in_this_method": false}, "notes_on_the_results": {"notes": ["At Ti1, Ti2, Ti3 and Ni, a coarser mesh of k-points may change the gradient by up to a quarter, or by 0.04 × 10²¹ V/m² where it is small.", "The remaining notes are on the crystal's structure and ground state.", "The magnetic order is undecided, since the lowest states are too close to rank with confidence."]}, "run_times": {"this_property": ["Our DFT code, r²SCAN single point with electric field gradients, 2 runs (22 atoms, spin-polarised): 55 s (324 k-points) and 1.9 min (576 k-points) on 16 vCPUs (AMD EPYC)."]}}